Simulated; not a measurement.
{"formula": "In2CrVO6", "space_group": "R3", "property": "band gap", "method": {"name": "HSE06, without phonons or spin–orbit coupling", "program": "dft", "known_error": "In our tests on 44 magnetic insulators of 3d metals, HSE06 missed the measured gap, mostly an edge of absorption, by 0.7 eV on average, and was usually too wide."}, "notes": ["The least direct gap is taken within one spin.", "HSE06's band edges were sought on its k-mesh, at points where the ground state's bands lie at or near their edges, and where its own levels pointed to a narrower gap. So a place that symmetry doesn't fix is usually taken from those bands, and is only rough.", "Excitations within a partly filled d shell can absorb light far below this gap.", "HSE06 with spin–orbit coupling isn't set up here for magnets.", "Spin–orbit coupling, which is left out, may change this gap.", "Coordinates of k are in the reciprocal axes of the conventional cell.", "The remaining notes are on the crystal's structure and ground state.", "r²SCAN+U can choose the wrong magnetic order, or give one to a crystal that really has none."], "caution": "The crystal's structure or ground state is in some doubt; see the notes after the results.", "structure": {"cell": {"a": 5.28, "c": 13.884}, "sites": [["In", "3a", 0, 0, 0], ["In", "3a", 0, 0, 0.499], ["Cr", "3a", 0, 0, 0.7122], ["V", "3a", 0, 0, 0.2145], ["O", "9b", 0.0534, 0.7042, 0.7842], ["O", "9b", 0.0547, 0.3533, 0.2852]], "relaxed_in": "r²SCAN+U (U = 1 eV on Cr and 1 eV on V)", "starting_structure": "a calculated one from the Alexandria database"}, "values": {"band_gap_eV": 2.54, "gap_type": "indirect", "valence_top_at": "near k = (0.38, 0, 1.29)", "conduction_bottom_at": "Γ", "least_direct_gap_eV": 2.78, "least_direct_gap_at": "Γ", "band_gap_with_spin_orbit_eV": null, "sizes_of_the_largest_moments_within_atomic_spheres_μB": {"Cr": 2.49, "V": 1.55}}, "ground_state": {"method": "r²SCAN+U", "program": "dft", "energy_above_hull_meV_per_atom": 46, "band_gap_eV": 1.39, "magnetic_order": "ferromagnetic", "kind_of_order_is_decided_in_this_method": false}, "notes_on_the_results": {"notes": ["Both edges belong to the majority spin.", "The remaining notes are on the crystal's structure and ground state.", "The magnetic order is undecided, since the lowest states are too close to rank with confidence.", "The gap depends on the order: in r²SCAN+U and on the same k-points, another state, with opposed spins and no net moment, has a gap that is 0.05 eV wider."]}, "run_times": {"this_property": ["HSE06 single point with band energies (10 atoms, 4×4×4 k-mesh, bands at 3 k-points, spin-polarised): 45 s on 16 vCPUs (AMD EPYC)."]}}